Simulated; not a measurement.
{"film": "amorphous In–Ga–Zn oxide (In:Ga:Zn = 1:3:6)", "defect": "an oxygen vacancy", "method": "Plane-wave PAW DFT in VASP 6.6.1, with the potentials In_d, Ga_d_GW, Zn, O and H, at 450 eV, in a periodic amorphous cell of about 72 metal atoms, made self-consistent at the one k-point (¼, ¼, ¼). Each run begins with a rough one in PBEsol, which in a charged cell gives a BRMIX warning, as it starts from neutral atoms. Every run is a single point at a structure that r²SCAN relaxed in our DFT code, in a cell that a learned potential had quenched. A defect's structure is a minimum from a search about one site. It needn't be the lowest there, nor its charge the stable one. The cell has one defect for about 100 O, and a uniform background cancels any charge. Its O are matched to the perfect film's by the least movement, which also names any vacant site, and a distance from the defect is from the nearest of that site and its H. r²SCAN and LAK are meta-GGAs, and HSE06 is a screened hybrid. A hyperfine coupling, as ESR or ENDOR sees it, is between the cell's one unpaired electron and a nucleus, with the atoms at rest, scalar relativity and no spin–orbit coupling. It has an isotropic (Fermi contact) part and a dipolar one, and its principal values include both. The core's polarisation is included for O, and left out for the metals. The nuclear g-factors are 5.586 for ¹H, −0.758 for ¹⁷O, 1.231 for ¹¹⁵In, 1.344 for ⁶⁹Ga and 0.350 for ⁶⁷Zn, from PySCF's table. An atom's spin is that within its own sphere, so the atoms' spins add up to less than one, and H's small sphere holds only about 37% of a neutral H atom's. The spread is the share of the atoms over which the spin lies, by the participation ratio of their spins' sizes. The pattern's standard deviation is that in field of all the ESR lines together, resolved splittings included, from the couplings of all the cell's In, Ga and H, taken as those isotopes, over all directions, at a g of 2 and in a much greater field. It isn't one line's width, and where one nucleus gives most of it, ESR may see separate lines. In, Ga and Zn count as bonded to O within 2.65, 2.35 and 2.5 Å, and to H within 2.45, 2.2 and 2.25, and H to O within 1.3. Sites with no such form, which can be most of them, give no value. Two sites that lead to one form count once, and a quantity is over those that have it in all its methods.", "film's_making": "The film is modelled by 8 cubic, periodic and stoichiometric cells of 154 atoms, with no surface and no hydrogen of their own. A learned potential cooled each from a melt, at 10 K/ps from 1,900 to 700 K, at no pressure. r²SCAN relaxed the cells to zero pressure, though a cube keeps a shear stress of about 1 GPa, and aged them: it put a vacancy (neutral, and +2) or a proton at each O, or a hydride beside each metal atom, relaxed, undid that and relaxed again, and kept any form that was over 0.04 eV lower with no O–O or metal–metal bond. A wider search can still find lower ones. A sputtered or ALD film isn't made so, and its structure may differ.", "known_errors": "Such a form is almost never the stable one, and many sites have none. Of about 2,100, 99% lay over the mean of the two neighbouring charges in HSE06, and a neutral H atom by 1.7 to 3.2 eV. In eight small radicals in r²SCAN, each element's largest principal values were on average within 3% of those of PySCF with all electrons. In another, whose spin lies in a p orbital of O, r²SCAN's isotropic part there was 50% too large, and HSE06's 4%. At a Zn with spin in its d shell, the core's term that is left out can exceed the isotropic coupling. In six defects' cells in r²SCAN, four k-points moved the largest isotropic coupling by at most 3%, though in three the gap closed, so a larger cell, which wasn't tried, might not hold the electron so. LAK's and HSE06's values are at r²SCAN's structure, and would differ at their own. No second code has repeated a film.", "lab_check": "Against the largest principal values at ten nuclei, of interstitial Zn in ZnSe, H in CaF₂, muonium in MgO and the radicals ZnH, GaO and InO, HSE06's median miss was 5%, with eight within 30%, which passes our bars of 15% and three quarters. r²SCAN's was 5%, and LAK's 6%. But the only Ga and In among them, in GaO and InO, were 46 and 68% too small in HSE06, 30 and 44% in r²SCAN, and 10 and 12% in LAK. We found no measured coupling of a vacancy, or in a film.", "summary_of": "Hyperfine couplings", "density_g/cm³": 5.44, "cells": 8, "the standard deviation of the whole ESR pattern at charge +1, in mT": {"values": 37, "how_many_of_those_are_of_a_form_that": {"is shallow in r²SCAN, and may ionise in a larger cell": 8, "lies over another that a wider search found at its site": 9}, "mean": {"r²SCAN": 86.4, "LAK": 88.0, "HSE06": 91.4}, "standard_deviation": {"r²SCAN": 120.6, "LAK": 124.8, "HSE06": 132.4}, "least": {"r²SCAN": 3.4, "LAK": 2.6, "HSE06": 2.7}, "most": {"r²SCAN": 587.7, "LAK": 602.5, "HSE06": 638.2}}, "⁶⁷Zn's isotropic coupling at the metal with the most spin at charge +1, in MHz": {"values": 10, "how_many_of_those_are_of_a_form_that": {"is shallow in r²SCAN, and may ionise in a larger cell": 3}, "mean": {"r²SCAN": 315, "LAK": 314, "HSE06": 326}, "standard_deviation": {"r²SCAN": 112, "LAK": 115, "HSE06": 116}, "least": {"r²SCAN": 168, "LAK": 162, "HSE06": 174}, "most": {"r²SCAN": 497, "LAK": 503, "HSE06": 509}}, "⁶⁹Ga's isotropic coupling at the metal with the most spin at charge +1, in MHz": {"values": 24, "how_many_of_those_are_of_a_form_that": {"is shallow in r²SCAN, and may ionise in a larger cell": 2, "lies over another that a wider search found at its site": 9}, "mean": {"r²SCAN": 1669, "LAK": 1735, "HSE06": 1734}, "standard_deviation": {"r²SCAN": 794, "LAK": 846, "HSE06": 815}, "least": {"r²SCAN": 578, "LAK": 542, "HSE06": 579}, "most": {"r²SCAN": 3283, "LAK": 3420, "HSE06": 3423}}}